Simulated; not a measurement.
{"formula": "Fe5Zn2Al", "space_group": "I4/mmm", "property": "electric field gradients and quadrupole couplings", "method": {"name": "r²SCAN", "program": "dft", "known_error": "In our tests on 74 crystals, none a known magnet or with a U, 83 quadrupole couplings lay typically 10% from the measured ones, but small ones can be far off, and in four salts with nearly degenerate d orbitals Fe's Mössbauer splittings were mostly 1.6 to 3 times too large."}, "notes": ["The gradients are for atoms at rest. Vzz is the tensor's principal value of largest size. A coupling is the size of eQVzz/h, for the isotope's tabulated quadrupole moment Q (Stone, IAEA, INDC(NDS)-0833, 2021). A site's number counts its element's sites in the structure's order.", "The gradients are those of the magnetic state, whose order, uneven filling of the orbitals or slight distortion can give a site a gradient or an asymmetry that the structure's symmetry forbids. Where it makes a site's atoms differ, the largest is given. An NQR line leaves out the hyperfine field of that order, which would split it.", "The remaining notes are on the crystal's structure and ground state.", "r²SCAN puts the magnetic metals Cr, Fe and Co too low in energy beside many of their compounds, so one that has been made can seem unstable, most of all where that element is among its competing phases.", "r²SCAN can give a metal moments that are too large, or that the real one lacks, and can choose the wrong order."], "caution": "Some of these results are doubtful; see the notes after them.", "values": {"sites": {"Fe1": {"Vzz_1e21_V_per_m2": -7.5, "asymmetry": 0.0}, "Fe2": {"Vzz_1e21_V_per_m2": 3.11, "asymmetry": 0.88}, "Zn": {"Vzz_1e21_V_per_m2": -3.98, "asymmetry": 0.0, "isotope": "67Zn", "quadrupole_coupling_size_MHz": 11.7, "highest_NQR_line_MHz": 3.52}, "Al": {"Vzz_1e21_V_per_m2": -0.35, "asymmetry": 0.0, "Vzz_axis": "along c", "isotope": "27Al", "quadrupole_coupling_size_MHz": 1.22, "highest_NQR_line_MHz": 0.367}}}, "structure": {"cell": {"a": 3.575, "c": 15.489}, "sites": [["Fe", "2a", 0, 0, 0], ["Fe", "8g", 0, 0.5, 0.1242], ["Zn", "4e", 0, 0, 0.2476], ["Al", "2b", 0, 0, 0.5]], "relaxed_in": "r²SCAN", "starting_structure": "a calculated one from the Alexandria database"}, "ground_state": {"method": "r²SCAN", "program": "dft", "energy_above_hull_meV_per_atom": 25, "magnetic_order": "ferromagnetic"}, "notes_on_the_results": {"notes": ["By Löwdin's projections, Al's p orbital along the axis of Vzz holds 1.01 electrons, and the two across it 0.91 each on average. These counts move charge from anions to cations, so they compare only between sites with like neighbours, and to about 0.03 electron. In our tests an imbalance of under 0.2 electron followed the gradient poorly.", "At Fe1, Fe2 and Zn, a coarser mesh of k-points may change the gradient by up to a quarter, or by 0.04 × 10²¹ V/m² where it is small.", "Where the asymmetry is near 1, Vzz's sign and axis say little."]}, "run_times": {"this_property": ["r²SCAN single point with electric field gradients, 2 runs (8 atoms, spin-polarised): 19 s (1,944 k-points) and 59 s (4,096 k-points) on 16 vCPUs (AMD EPYC).", "r²SCAN single point (8 atoms, 1,125 k-points, spin-polarised): 80 s on 4 vCPUs (AMD EPYC).", "Together these used 26 vCPU-minutes."]}}